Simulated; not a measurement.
{"formula": "NiBr2", "space_group": "R-3m", "property": "magnetic ordering temperature, exchange couplings and magnons", "method": {"name": "r²SCAN+U+rVV10 (U = 2.4 eV on Ni) fit to collinear orders' energies, with a classical Monte Carlo", "program": "The DFT code and UppASD 6.0.2", "known_error": "On oxides and fluorides with a U it was mostly too low, and came within a quarter of the measured ordering temperature for 7 of 9 in our first test but only 1 of 11 in a second, where it gave 0.1 to 2 times the measured one, and it was far too high for a ferromagnetic iodide."}, "notes": ["These values belong to the calculated collinear order, which may well not be the real one, and another order would have others.", "The couplings are from the energies of collinear orders, with the relaxed crystal held. 16 runs were made, in cells of up to 12 atoms. The k-meshes have 30 to 100 points.", "The Curie–Weiss temperature is much rougher than an ordering temperature, and can have the wrong sign where couplings compete.", "A coupling's neighbours are the number of such pairs that an atom of its first site has, on average.", "With the same couplings, quantum spins S would have mean-field and Curie–Weiss temperatures (S + 1)/S times as large as these classical ones.", "With a U the couplings and magnons may still be too strong. Classical spins order too low, which can hide that in the temperature.", "The remaining notes are on the crystal's structure and ground state.", "In our tests on five chlorides and bromides, the gap in r²SCAN with a U was up to 1.5 eV too narrow.", "r²SCAN+U+rVV10 can choose the wrong magnetic order, or give one to a crystal that really has none."], "caution": "Some of these results are doubtful; see the notes after them.", "values": {"neel_temperature_K": null, "mean_field_temperature_K": 66, "curie_weiss_temperature_K": 44, "model_keeps_the_order": null, "magnon_bandwidth_meV": null, "mean_spins_with_what_they_induce_μB": {"Ni": 2.0}, "chief_couplings": [{"pair": "Ni–Ni", "distance_Å": 3.66, "neighbours": 6, "spins": "parallel", "J_meV": 3.49}, {"pair": "Ni–Ni", "distance_Å": 6.34, "neighbours": 6, "spins": "parallel", "J_meV": 0.1}, {"pair": "Ni–Ni", "distance_Å": 7.32, "neighbours": 6, "spins": "parallel", "J_meV": -1.24}, {"pair": "Ni–Ni", "distance_Å": 7.44, "neighbours": 6, "spins": "opposed", "J_meV": -0.46}]}, "structure": {"cell": {"a": 3.658, "c": 18.377}, "sites": [["Ni", "3a", 0, 0, 0], ["Br", "6c", 0, 0, 0.2554]], "relaxed_in": "r²SCAN+U+rVV10 (U = 2.4 eV on Ni)", "starting_structure": "a measured one from the Crystallography Open Database"}, "measured": ["The measured magnetic order is antiferromagnetic, in a helical pattern, at 4.2 K, by inelastic neutron scattering (Régnault et al., Journal de Physique, 1982).", "The measured Néel temperature is 45 K, by magnetic susceptibility, on a single crystal (Occhialini et al., arXiv:2404.10818, 2024).", "Another published value of the Néel temperature is 52 K (quoted by McGuire, arXiv:1704.08225, 2017).", "The measured Weiss temperature is 51 K, along c, from the magnetic susceptibility, on a single crystal (Rai et al., arXiv:1902.04039, 2019).", "The measured Weiss temperature is 48 K, in the basal plane, from the magnetic susceptibility, on a single crystal (Rai et al., arXiv:1902.04039, 2019).", "The measured top of the magnon band is 28.5 meV, at 3 K, by inelastic neutron scattering, on a single crystal (Xu et al., arXiv:2611.07597, 2026).", "A real order can be non-collinear, or repeat over a longer distance than any of the few arrangements that are calculated.", "A measured Weiss temperature is the intercept of a fit, and depends on the range that is fitted and on the crystal field as well as on the exchange.", "A measured magnon band includes the anisotropy, and may be that of a non-collinear order."], "ground_state": {"method": "r²SCAN+U+rVV10", "program": "dft", "energy_above_hull_meV_per_atom": 0, "magnetic_order": "antiferromagnetic"}, "notes_on_the_results": {"notes": ["They are fitted to E = −Σ J e·e over pairs of unit vectors, so a positive J favours parallel spins. There are 5 couplings, out to 7.4 Å, which take in those of longer bonds. Of the couplings, 1 is too small to tell from none, and taken as none. The fit misses the energies by 0.10 meV per spin, where those energies span 17 meV per spin.", "All of one atom's couplings add up to: Ni +16.9 meV. In such a sum each counts as positive where it favours this order. In the model, parallel spins lie 2.7 meV per spin above this order, with the structure held.", "Cooled in UppASD, the model ends in a spiral or canted state, 0.07 meV per spin below this order. That gain is 0.8% of the cooled state's energy. In that state the Ni–Ni pairs at 3.66 Å that are parallel in this order have a mean cosine of +0.92, and the Ni–Ni pairs at 7.32 Å that are parallel in this order have a mean cosine of +0.70. The gain is under twice what the fit misses its own energies by, so it doesn't show which state is really lower.", "In a classical Monte Carlo (UppASD) the cooled state orders at 26 K, against 66 K in mean field. Since that state isn't the collinear order that was calculated, only the mean-field figure, which is nearly the same for both, is given as a value. In one direction the order has next to no stiffness, so the Monte Carlo's figure depends much on the shape of the sample that was simulated, and isn't given as a value."]}, "run_times": {"this_property": ["r²SCAN+U+rVV10 single point, 16 runs (spin-polarised): from 7 s (6 atoms, 60 k-points) to 16 s (12 atoms, 48 k-points) on 4 vCPUs (AMD EPYC), summing to 2.9 min.", "UppASD, classical Heisenberg Monte Carlo temperature scan with the model's ground state (2 spins and 24 couplings per cell, supercells of some thousands of spins): 78 s on 16 vCPUs (Intel Xeon).", "Together these used 32 vCPU-minutes."]}}